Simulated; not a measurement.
{"formula": "TaNi9Sn2", "space_group": "P4/mmm", "property": "relaxed structure and formation energy", "method": {"name": "r²SCAN", "program": "dft", "known_error": "On alloys and other crystals with few anions or none in our tests, it missed measured formation enthalpies by 0.05 eV per atom and volumes by 1.5% on average. Its competing phases and elements may have used any of our builds. Put on one zero, their energies agreed within 0.13 meV per atom in nine of ten, but about one magnetic run in fifty ended in another state."}, "notes": ["A learned potential took the relaxation's first steps, and DFT finished it. No distortion of lower symmetry was looked for, except any that an order of spins or orbitals brings, so the crystal may be unstable against one.", "The values with spin–orbit coupling rest on a further run, with no atom moved. All the others leave it out.", "The hull is built from a list of measured and predicted phases of these elements, in the same method. Most of those were relaxed by a learned potential and then loosely by DFT, which in a few left the potential's cell as it was.", "In our tests the cohesive energies of 22 transition metals missed by 0.4 eV per atom on average, and a compound carries its elements' errors in proportion.", "The states at the Fermi level are averaged over about 0.1 eV.", "A label such as Ni1 counts that element's sites, in the structure's order.", "The formation energy is relative to bcc Ta, ferromagnetic fcc Ni and grey Sn.", "Our list of phases has no other structure of this formula, so none was compared.", "r²SCAN puts grey tin, the reference for Sn, about 0.1 eV per atom too far below white tin, the metal (against the real difference in Mehl et al., arXiv:2010.07168). So a metal's formation energy can be about 0.1 eV too high for each Sn atom, as our fit to measured intermetallics also finds, with a wide scatter. That changes its energy above the hull only where elemental Sn is a competing phase."], "structure": {"cell": {"a": 3.674, "c": 10.986}, "sites": [["Ta", "1a", 0, 0, 0], ["Ni", "1c", 0.5, 0.5, 0], ["Ni", "2e", 0, 0.5, 0.5], ["Ni", "2h", 0.5, 0.5, 0.3303], ["Ni", "4i", 0, 0.5, 0.1598], ["Sn", "2g", 0, 0, 0.333]], "relaxed_in": "r²SCAN", "before_relaxation": {"source": "a calculated one from the Alexandria database", "space_group": "P4/mmm", "cell": {"a": 3.715, "c": 11.125}, "sites": [["Ta", "1a", 0, 0, 0], ["Ni", "1c", 0.5, 0.5, 0], ["Ni", "2e", 0, 0.5, 0.5], ["Ni", "2h", 0.5, 0.5, 0.3299], ["Ni", "4i", 0, 0.5, 0.1596], ["Sn", "2g", 0, 0, 0.3333]]}}, "values": {"formation_energy_eV_per_atom": -0.211, "energy_above_hull_meV_per_atom": 0, "cohesive_energy_eV_per_atom": 4.91, "band_gap_eV": 0.0, "states_at_fermi_level_per_eV_per_atom": 0.32, "unenhanced_sommerfeld_coefficient_mJ_per_K2_per_mol_of_atoms": 0.75, "density_g_per_cm3": 10.6, "volume_Å3_per_atom": 12.36, "magnetic_order": "none", "formation_energy_with_spin_orbit_eV_per_atom": -0.212, "band_gap_with_spin_orbit_eV": 0.0, "states_at_fermi_level_with_spin_orbit_per_eV_per_atom": 0.32, "dimensions_of_bonding": 3, "is_polar": false, "nearest_neighbours_Å": {"Ni–Ni": 2.54, "Ta–Ni": 2.54, "Ni–Sn": 2.6}, "neighbours": {"Ta": "12 Ni (8 at 2.54 and 4 at 2.60 Å) [cuboctahedron]", "Ni1": "8 Ni at 2.54 Å and 4 Ta at 2.60 Å [cuboctahedron]", "Ni2": "4 Sn at 2.60 Å and 8 Ni (4 at 2.60 and 4 at 2.62 Å) [cuboctahedron]", "Ni3": "4 Sn at 2.60 Å and 8 Ni at 2.62 Å [cuboctahedron]", "Ni4": "2 Ta at 2.54 Å, 8 Ni (2 at 2.54, 4 at 2.60 and 2 at 2.62 Å) and 2 Sn at 2.64 Å [cuboctahedron]", "Sn": "12 Ni (8 at 2.60 and 4 at 2.64 Å) [cuboctahedron]"}, "shortest_distances_of_other_pairs_Å": {"Ta–Sn": 3.66, "Sn–Sn": 3.67, "Ta–Ta": 3.67}, "lowest_mixture_of_other_formulas": [{"formula": "TaNi12Sn3", "space_group": "P4/mmm", "share_of_atoms": 0.889, "formation_energy_eV_per_atom": -0.193, "structure_is_from": "Alexandria"}, {"formula": "TaNi3", "space_group": "I4/mmm", "share_of_atoms": 0.111, "formation_energy_eV_per_atom": -0.341, "structure_is_from": "the Materials Project"}], "energy_above_that_mixture_meV_per_atom": -1}, "notes_on_the_results": {"notes": ["The relaxed crystal is itself among the listed phases, one from Alexandria.", "No lower state came from starting with parallel or opposed spins."]}, "run_times": {"relaxation_and_ground_state": ["The learned potential PET-OMat, first guess at the structure, which DFT may not use (12 atoms): 10 s on 4 vCPUs (AMD EPYC).", "r²SCAN single point, 9 runs (12 atoms): from 10 s (200 k-points, light settings) to 41 s (200 k-points, spin-polarised, light settings) on 4 vCPUs (AMD EPYC), summing to 3.2 min.", "r²SCAN single point, 2 runs (24 atoms, 100 k-points, spin-polarised, light settings): 16 to 21 s each on 16 vCPUs (AMD EPYC).", "r²SCAN relaxation (12 atoms, 256 k-points, 5 steps): 9 s on 16 vCPUs (AMD EPYC).", "r²SCAN single point with band energies (12 atoms, 288 k-points, bands at 149 k-points): 11 s on 16 vCPUs (AMD EPYC).", "r²SCAN single point with density of states (12 atoms, 128 k-points, 1,024-point k-mesh for the density of states): 25 s on 4 vCPUs (AMD EPYC).", "r²SCAN+SOC single point with density of states (12 atoms, 128 k-points, 1,024-point k-mesh for the density of states): 25 s on 16 vCPUs (AMD EPYC).", "Together these used 37 vCPU-minutes."]}}